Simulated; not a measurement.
{"property": "how strain changes a hop's barrier", "host": "hcp Ru", "formula": "Ru", "defect": "Mo on a site of Ru paired with a vacancy of Ru", "symbol": "Mo_Ru–v_Ru", "method": "Plane-wave PAW DFT, in a supercell of 96 sites with 4×4×4 k-points, Methfessel–Paxton smearing of 0.2 eV and the defect's own symmetry, at 0 K and without vibrations, dispersion or spin–orbit coupling. The starts are the lowest form and the highest saddle of the lowest path for long-range travel that a search with elastic bands had found in r²SCAN, without strain and with an older build. That path keeps the vacancy within 3.8 Å of the guest. PBEsol relaxed the atoms to 0.005 eV/Å without strain, and to 0.01 at each strain of the series. The saddle, to twice those forces, came from a minimum-mode search on 2×2×2 k-points that tested its curvature and order once but not its ends, and was mostly followed by relaxations across that mode and our own Newton steps along it. r²SCAN and RPBE each moved the atoms again, without strain. Each method has its own lattice and elastic constants, and its cutoff's middle is 390 eV in PBEsol, 450 eV in r²SCAN and 390 eV in RPBE. Each relaxed cell was searched for lower electronic states of that symmetry. A strained one starts from the unstrained structure and magnetic order, so another form may come lower under strain. Dipoles come from the stress less the perfect supercell's, averaged over the defect's own symmetry.", "known_error": "This kind missed its check against measurements. The main methods missed five measured migration volumes, all small and four of them in metals, by 93% of their mean size on average, and one in its sign. PBEsol came within 15% on average of ten activation volumes of diffusion in Cu, Ag, Au and Al, but those are mostly the vacancy's formation. Five interstitials' anisotropies at rest in bcc metals came within 4% on average, though four were measured only as one range. No compound or saddle's anisotropy was checked. The k-mesh suits the barrier and the migration volume, in which its error mostly cancels, but is coarse for each state's own relaxation volume and dipole. ", "definitions": "Strain and stress are positive in tension. The conventional cell's a lies along x and its b in the plane of x and y, and tensors are listed as xx, yy, zz, yz, xz and xy. The elastic dipole is minus the formation energy's slope in the strain, with the atoms' chemical potentials fixed. The relaxation volume is that energy's slope in the pressure, where 1 Å³ is 6.24 meV/GPa. It's the crystal's change of volume at a fixed number of sites. An atom's listed neighbours are only its nearest, and may leave out bonds that are over about a tenth longer. So these volumes and the series leave out the new site that a vacancy's atom may take elsewhere, which its formation volume and enthalpy would include. The barrier is the saddle's energy over the lowest form's, which needn't lie beside it, and leaves out the defect's formation. The migration dipole is the saddle's less the mean over the lowest form's orientations, and a positive migration volume means that pressure raises the barrier. Under biaxial strain the crystal is a film on the named plane with a free face, and under uniaxial stress a bar along the named direction with free sides, both by linear elasticity. Slopes are for the printed orientation under each equivalent plane or direction. The series takes at each sign the one that lowers the energy most, as if the defect could turn, and does so for the form and the saddle separately, so it gives the easiest copy of this hop, which needn't be enough for long-range travel. The barrier's slopes hold only while a strain splits the lowest form's orientations by less than kT.", "notes": ["In this host the slopes under biaxial strain or uniaxial stress may depend on the k-mesh. In three of eight repeats on a finer k-mesh in non-cubic metals, a single defect's slope under biaxial strain or uniaxial stress moved by 12 to 17%, while its volume held.", "Another form lay within 0.15 eV of the lowest, and could fall below it under strain.", "Another path's top lay within 0.15 eV of this saddle, and could come lower under strain."], "host_crystal": {"space_group": "P6_3/mmc", "a_b_c_Å": {"PBEsol": [2.691, 2.691, 4.247], "r²SCAN": [2.704, 2.704, 4.262], "RPBE": [2.734, 2.734, 4.312]}, "volume_per_atom_Å3": {"PBEsol": 13.32, "r²SCAN": 13.49, "RPBE": 13.96}, "bulk_modulus_GPa": {"PBEsol": 347, "r²SCAN": 338, "RPBE": 296}, "elastic_constants_in_PBEsol_GPa": {"C11": 630, "C12": 203, "C13": 189, "C33": 711, "C44": 209, "C66": 214}}, "lowest_form": {"structure_in_PBEsol": {"point_group_within_0.04_Å": "m", "in_words": "One Mo has 11 Ru at 2.61 to 2.76 Å, and lies on a site of Ru, which in the perfect crystal has 12 neighbours at a mean 2.66 Å. A site of Ru, which in the perfect crystal has 12 neighbours at a mean 2.66 Å, is empty, with 1 Mo at 2.54 Å and 11 Ru at 2.60 to 2.70 Å from its middle.", "nearest_atoms_Å": ["Mo -0.65 0.37 -1.03", "Ru 0.64 -1.89 3.14", "Ru 1.96 0.39 3.14", "Ru -0.68 0.39 3.15", "Ru -0.70 1.97 1.04", "Ru -2.05 -0.38 1.04", "Ru 0.65 -1.91 -1.09", "Ru 1.98 0.39 -1.09", "Ru 0.66 -0.38 -3.24", "Ru -0.70 1.95 -3.20", "Ru 1.99 -2.69 1.03", "Ru 3.33 -0.37 1.03", "Ru 1.98 1.95 1.03", "Ru -2.04 -0.37 -3.20", "Ru -0.69 -2.69 1.03", "Ru 0.66 2.74 -1.08", "Ru -2.04 -1.94 -1.08", "Ru -2.06 2.74 -1.09", "Ru -3.40 0.41 -1.09"]}, "Bader_charges_and_volumes_in_PBEsol": "Mo +0.75 e and 13.3 Å³", "elastic_dipole_eV": {"PBEsol": [-5.4, -5.2, -4.8, 0.8, -1.3, 0.2], "r²SCAN": [-5.0, -4.8, -4.7, 0.8, -1.3, 0.2], "RPBE": [-4.5, -4.3, -4.0, 0.7, -1.2, 0.2]}, "relaxation_volume_Å3": {"PBEsol": -2.4, "r²SCAN": -2.3, "RPBE": -2.3}}, "saddle": {"structure_in_PBEsol": {"point_group_within_0.04_Å": "1", "in_words": "One Mo has 12 Ru at 2.61 to 2.81 Å, and lies on a site of Ru, which in the perfect crystal has 12 neighbours at a mean 2.66 Å. One Ru lies between the sites, with 4 Ru at 2.39 to 2.52 Å. A site of Ru, which in the perfect crystal has 12 neighbours at a mean 2.66 Å, is empty, with 1 Mo at 2.57 Å and 10 Ru at 2.58 to 2.88 Å from its middle. A site of Ru, which in the perfect crystal has 12 neighbours at a mean 2.66 Å, is empty, with 11 Ru at 2.56 to 2.87 Å from its middle.", "nearest_atoms_Å": ["Mo -0.46 1.42 -1.55", "Ru 0.07 -0.40 0.52", "Ru -2.02 0.76 0.53", "Ru 0.89 -0.92 2.75", "Ru 0.90 -0.93 -1.71", "Ru 2.24 -1.69 0.52", "Ru -1.79 -0.91 -1.55", "Ru -1.78 -0.90 2.59", "Ru -0.47 1.40 2.60", "Ru 2.17 1.43 -1.59", "Ru 2.17 1.43 2.62", "Ru -0.49 -3.19 -1.59", "Ru -0.50 -3.19 2.63", "Ru -0.48 3.00 0.52", "Ru 3.52 0.67 0.52", "Ru -1.83 0.66 -3.70", "Ru 0.84 -3.98 0.52", "Ru 0.87 0.66 -3.75", "Ru -0.48 2.98 -3.72", "Ru -3.18 -1.68 0.52"]}, "Bader_charges_and_volumes_in_PBEsol": "Mo +0.74 e and 12.8 Å³; Ru +0.04 e and 15.9 Å³", "elastic_dipole_eV": {"PBEsol": [2.1, -1.7, 2.3, 0.1, -0.9, -4.4], "r²SCAN": [2.6, -0.8, 2.4, 0.1, -0.8, -4.0], "RPBE": [2.5, -0.9, 2.5, 0.1, -0.7, -3.9]}, "relaxation_volume_Å3": {"PBEsol": 0.4, "r²SCAN": 0.7, "RPBE": 0.7}}, "hop": {"largest_moves_between_its_ends": "Ru by (1.4, 2.3, 0.0) Å", "barrier_eV": {"PBEsol": 2.45, "r²SCAN": 2.4, "RPBE": 2.19}, "migration_dipole_eV": {"PBEsol": [7.4, 3.6, 7.1, 0.1, -0.9, -4.4], "r²SCAN": [7.5, 4.2, 7.1, 0.1, -0.8, -4.0], "RPBE": [6.9, 3.5, 6.5, 0.1, -0.7, -3.9]}, "migration_volume_Å3": {"PBEsol": 2.8, "r²SCAN": 2.9, "RPBE": 3.0}, "slopes_of_the_barrier": {"meV_per_%_of_biaxial_strain": {"(0 0 1)": {"PBEsol": -72, "r²SCAN": -79, "RPBE": -70}}, "meV_per_%_of_strain_under_uniaxial_stress": {"[1 0 0]": {"PBEsol": -51, "r²SCAN": -50, "RPBE": -47}, "[1 1 0]": {"PBEsol": 34, "r²SCAN": 25, "RPBE": 27}, "[0 1 0]": {"PBEsol": -62, "r²SCAN": -62, "RPBE": -57}}}, "classical_rates_with_an_assumed_prefactor_of_1e13_per_s": {"at_400_°C": {"log10_of_hops_per_s": {"PBEsol": -5.3, "r²SCAN": -4.9, "RPBE": -3.4}, "factor_at_1_GPa_of_pressure": {"PBEsol": 0.74, "r²SCAN": 0.73, "RPBE": 0.72}, "range_of_the_methods_in_decades": 1.9}}}, "agreement_of_the_methods": "Each of the defect's volumes and slopes has 3 methods. Of the 7 that aren't close to zero, they agree on every sign, and their range is a median 9% of the largest size.", "series_in_PBEsol": {"hydrostatic_pressure": {"volume_change_%": [-1.5, 0.0, 1.5], "pressure_GPa": [5.41, 0.0, -5.01], "lowest_form": {"mean_distance_from_Mo_to_its_11_nearest_Ru_Å": [2.663, 2.676, 2.69], "mean_distance_from_an_empty_site_of_Ru_to_its_neighbours_Å": [2.624, 2.642, 2.66]}, "saddle": {"mean_distance_from_Mo_to_its_12_nearest_Ru_Å": [2.683, 2.696, 2.71], "mean_distance_from_an_empty_site_of_Ru_to_its_neighbours_less_any_that_has_left_its_site_Å": [2.664, 2.68, 2.696]}, "barrier_eV": [2.539, 2.448, 2.359]}, "biaxial_strain_on_(0 0 1)": {"strain_%": [-2.0, -1.0, 0.0, 1.0, 2.0], "stress_GPa": [-16.55, -7.79, 0.0, 6.87, 12.88], "volume_change_per_unit_strain": 1.47, "lowest_form": {"mean_distance_from_Mo_to_its_11_nearest_Ru_Å": [2.646, 2.661, 2.676, 2.692, 2.707], "mean_distance_from_an_empty_site_of_Ru_to_its_neighbours_Å": [2.612, 2.626, 2.642, 2.657, 2.672]}, "saddle": {"mean_distance_from_Mo_to_its_12_nearest_Ru_Å": [2.669, 2.682, 2.696, 2.711, 2.725], "mean_distance_from_an_empty_site_of_Ru_to_its_neighbours_less_any_that_has_left_its_site_Å": [2.655, 2.667, 2.68, 2.693, 2.707]}, "barrier_eV": [2.565, 2.514, 2.448, 2.37, 2.283]}, "uniaxial_stress_along_[1 0 0]_unless_another_is_named": {"strain_%": [-1.0, 0.0, 1.0], "stress_GPa": [-5.65, 0.0, 5.15], "volume_change_per_unit_strain": 0.54, "lowest_form": {"direction": ["[1 0 0]", null, "[1 1 0]"], "mean_distance_from_Mo_to_its_11_nearest_Ru_Å": [2.67, 2.676, 2.681], "mean_distance_from_an_empty_site_of_Ru_to_its_neighbours_Å": [2.636, 2.642, 2.647]}, "saddle": {"direction": ["[1 1 0]", null, "[0 1 0]"], "mean_distance_from_Mo_to_its_12_nearest_Ru_Å": [2.691, 2.696, 2.704], "mean_distance_from_an_empty_site_of_Ru_to_its_neighbours_less_any_that_has_left_its_site_Å": [2.676, 2.68, 2.685]}, "barrier_eV": [2.414, 2.448, 2.385]}}, "run_times": ["PBEsol relaxation and search for lower states of the perfect supercell, in the DFT code (96 atoms): 56 s on 32 vCPUs (AMD EPYC).", "PBEsol relaxation and search for lower states, in the DFT code (95 atoms): 590 s on 32 vCPUs (AMD EPYC).", "PBEsol relaxations and searches for lower states under strain of the perfect supercell, in the DFT code, 5 runs (96 atoms): 111 to 219 s each on 32 vCPUs (AMD EPYC).", "PBEsol relaxations and searches for lower states under strain, in the DFT code, 3 runs (95 atoms): 1,261 to 2,665 s each on 32 vCPUs (AMD EPYC).", "PBEsol saddle search, in the DFT code (95 atoms): 394 s on 32 vCPUs (AMD EPYC).", "PBEsol saddle search and search for lower states, in the DFT code (95 atoms): 726 s on 32 vCPUs (AMD EPYC).", "PBEsol saddle searches and searches for lower states under strain, in the DFT code, 3 runs (95 atoms): 1,427 to 3,146 s each on 32 vCPUs (AMD EPYC, Intel Xeon).", "r²SCAN relaxation and search for lower states of the perfect supercell, in the DFT code (96 atoms): 87 s on 32 vCPUs (AMD EPYC).", "r²SCAN relaxation and search for lower states, in the DFT code (95 atoms): 1,077 s on 32 vCPUs (Intel Xeon).", "r²SCAN saddle search and search for lower states, in the DFT code (95 atoms): 1,019 s on 32 vCPUs (AMD EPYC).", "RPBE relaxation and search for lower states of the perfect supercell, in the DFT code (96 atoms): 60 s on 32 vCPUs (AMD EPYC).", "RPBE relaxation and search for lower states, in the DFT code (95 atoms): 445 s on 32 vCPUs (AMD EPYC).", "RPBE saddle search and search for lower states, in the DFT code (95 atoms): 779 s on 32 vCPUs (Intel Xeon)."]}